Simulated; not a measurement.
{"series": "dissociative adsorption, as the site changes (reaction: SiH₂Cl₂(g) → SiH₂Cl* + Cl*; crystal: Ge; face: (001)-2×1; cover of the other sites: H; site's atoms: Ge and Sn)", "what_changes": "the site", "about": "These values are gathered from the members' own records, and the series may have further members that aren't given here. A pair of members is compared in the methods that have both. The methods disagree on it if two put it in opposite orders, each by more than any stated margin, and it's otherwise too close to tell if one is within that margin. Signs are counted likewise. A percentage is null where the mean size is within the margin. Agreement between methods doesn't show that they're right.", "quantities": [{"quantity": "the barrier from the lowest earlier minimum on the surface to the saddle, in eV", "methods_and_checks": ["Plane-wave PAW DFT on slabs in the DFT code, with no zero-point terms. A learned potential proposed the structures, r²SCAN+rVV10 converged them, and any other method is a single point on those. This sort of step missed our check against measurements. Against 3 measured activation energies of hydrides' and HCl's sticking on Si(001) and Ge(001), with zero-point terms added and the lowest of our mechanisms for each, r²SCAN+rVV10 was off by 0.33 eV on average (98% of their mean size), and too low in each. On the same structures the error was 0.26 eV (77%) in HSE06-D3(BJ), 0.21 eV (62%) in rev-vdW-DF2, 0.19 eV (57%) in RPBE. An apparent activation energy of sticking is only a rough measure of the saddle's energy from the gas. RPBE has no dispersion term, so can put a state that dispersion binds, as it does a large adsorbed molecule, far too high. The methods' agreement is therefore also counted without it. A value “on a cluster” is a hybrid's on the slab, corrected to the named method on a cluster that is cut from it, and so isn't independent of that hybrid's."], "members": [{"member": "at neighbouring atoms of two dimers in one row (bare Ge and bare Sn)", "r²SCAN+rVV10": 0.5, "HSE06-D3(BJ)": 0.53, "rev-vdW-DF2": 0.56, "RPBE": 0.41, "ωB97M-V on a cluster": 0.63}, {"member": "at the two atoms of one dimer (bare Ge and bare Sn)", "note": "Its own record lists a doubt.", "r²SCAN+rVV10": 0.55, "HSE06-D3(BJ)": 0.65, "rev-vdW-DF2": 0.7, "RPBE": 0.39, "ωB97M-V on a cluster": 0.76}], "agreement": {"margin": 0.03, "all methods but RPBE and ωB97M-V on a cluster": {"on_each_member's_sign": {"agree": 2, "disagree": 0}, "on_each_pair's_order": {"agree": 1, "disagree": 0}}, "all methods": {"on_each_member's_sign": {"agree": 2, "disagree": 0}, "on_each_pair's_order": {"agree": 0, "disagree": 0, "too_close_to_tell": 1}}, "HSE06-D3(BJ) against r²SCAN+rVV10": {"on_each_member's_sign": {"agree": 2, "disagree": 0}, "on_each_pair's_order": {"agree": 1, "disagree": 0}, "mean_difference": 0.065, "mean_absolute_difference_as_percent_of_the_mean_size": 12.4, "mean_absolute_difference_in_changes_between_members_as_percent_of_their_mean_size": 140.0}, "rev-vdW-DF2 against r²SCAN+rVV10": {"on_each_member's_sign": {"agree": 2, "disagree": 0}, "on_each_pair's_order": {"agree": 1, "disagree": 0}, "mean_difference": 0.105, "mean_absolute_difference_as_percent_of_the_mean_size": 20.0, "mean_absolute_difference_in_changes_between_members_as_percent_of_their_mean_size": 180.0}, "RPBE against r²SCAN+rVV10": {"on_each_member's_sign": {"agree": 2, "disagree": 0}, "on_each_pair's_order": {"agree": 0, "disagree": 0, "too_close_to_tell": 1}, "mean_difference": -0.125, "mean_absolute_difference_as_percent_of_the_mean_size": 23.8, "mean_absolute_difference_in_changes_between_members_as_percent_of_their_mean_size": 140.0}, "ωB97M-V on a cluster against r²SCAN+rVV10": {"on_each_member's_sign": {"agree": 2, "disagree": 0}, "on_each_pair's_order": {"agree": 1, "disagree": 0}, "mean_difference": 0.17, "mean_absolute_difference_as_percent_of_the_mean_size": 32.4, "mean_absolute_difference_in_changes_between_members_as_percent_of_their_mean_size": 160.0}}}, {"quantity": "the largest rise on the whole way from the reactants to the products, any desorption included, in eV", "methods_and_checks": ["Plane-wave PAW DFT on slabs in the DFT code, with no zero-point terms. A learned potential proposed the structures, r²SCAN+rVV10 converged them, and any other method is a single point on those. This sort of step missed our check against measurements. Against 3 measured activation energies of hydrides' and HCl's sticking on Si(001) and Ge(001), with zero-point terms added and the lowest of our mechanisms for each, r²SCAN+rVV10 was off by 0.33 eV on average (98% of their mean size), and too low in each. On the same structures the error was 0.26 eV (77%) in HSE06-D3(BJ), 0.21 eV (62%) in rev-vdW-DF2, 0.19 eV (57%) in RPBE. An apparent activation energy of sticking is only a rough measure of the saddle's energy from the gas. RPBE has no dispersion term, so can put a state that dispersion binds, as it does a large adsorbed molecule, far too high. The methods' agreement is therefore also counted without it. A value “on a cluster” is a hybrid's on the slab, corrected to the named method on a cluster that is cut from it, and so isn't independent of that hybrid's."], "members": [{"member": "at neighbouring atoms of two dimers in one row (bare Ge and bare Sn)", "r²SCAN+rVV10": 0.5, "HSE06-D3(BJ)": 0.53, "rev-vdW-DF2": 0.56, "RPBE": 0.79, "ωB97M-V on a cluster": 0.63}, {"member": "at the two atoms of one dimer (bare Ge and bare Sn)", "note": "Its own record lists a doubt.", "r²SCAN+rVV10": 0.55, "HSE06-D3(BJ)": 0.65, "rev-vdW-DF2": 0.7, "RPBE": 0.79, "ωB97M-V on a cluster": 0.76}], "agreement": {"margin": 0.03, "all methods but RPBE and ωB97M-V on a cluster": {"on_each_member's_sign": {"agree": 2, "disagree": 0}, "on_each_pair's_order": {"agree": 1, "disagree": 0}}, "all methods": {"on_each_member's_sign": {"agree": 2, "disagree": 0}, "on_each_pair's_order": {"agree": 0, "disagree": 0, "too_close_to_tell": 1}}, "HSE06-D3(BJ) against r²SCAN+rVV10": {"on_each_member's_sign": {"agree": 2, "disagree": 0}, "on_each_pair's_order": {"agree": 1, "disagree": 0}, "mean_difference": 0.065, "mean_absolute_difference_as_percent_of_the_mean_size": 12.4, "mean_absolute_difference_in_changes_between_members_as_percent_of_their_mean_size": 140.0}, "rev-vdW-DF2 against r²SCAN+rVV10": {"on_each_member's_sign": {"agree": 2, "disagree": 0}, "on_each_pair's_order": {"agree": 1, "disagree": 0}, "mean_difference": 0.105, "mean_absolute_difference_as_percent_of_the_mean_size": 20.0, "mean_absolute_difference_in_changes_between_members_as_percent_of_their_mean_size": 180.0}, "RPBE against r²SCAN+rVV10": {"on_each_member's_sign": {"agree": 2, "disagree": 0}, "on_each_pair's_order": {"agree": 0, "disagree": 0, "too_close_to_tell": 1}, "mean_difference": 0.265, "mean_absolute_difference_as_percent_of_the_mean_size": 50.5, "mean_absolute_difference_in_changes_between_members_as_percent_of_their_mean_size": 100.0}, "ωB97M-V on a cluster against r²SCAN+rVV10": {"on_each_member's_sign": {"agree": 2, "disagree": 0}, "on_each_pair's_order": {"agree": 1, "disagree": 0}, "mean_difference": 0.17, "mean_absolute_difference_as_percent_of_the_mean_size": 32.4, "mean_absolute_difference_in_changes_between_members_as_percent_of_their_mean_size": 160.0}}}, {"quantity": "the saddle's energy from the gas, in eV", "methods_and_checks": ["Plane-wave PAW DFT on slabs in the DFT code, with no zero-point terms. A learned potential proposed the structures, r²SCAN+rVV10 converged them, and any other method is a single point on those. This sort of step missed our check against measurements. Against 3 measured activation energies of hydrides' and HCl's sticking on Si(001) and Ge(001), with zero-point terms added and the lowest of our mechanisms for each, r²SCAN+rVV10 was off by 0.33 eV on average (98% of their mean size), and too low in each. On the same structures the error was 0.26 eV (77%) in HSE06-D3(BJ), 0.21 eV (62%) in rev-vdW-DF2, 0.19 eV (57%) in RPBE. An apparent activation energy of sticking is only a rough measure of the saddle's energy from the gas. RPBE has no dispersion term, so can put a state that dispersion binds, as it does a large adsorbed molecule, far too high. The methods' agreement is therefore also counted without it. A value “on a cluster” is a hybrid's on the slab, corrected to the named method on a cluster that is cut from it, and so isn't independent of that hybrid's."], "members": [{"member": "at neighbouring atoms of two dimers in one row (bare Ge and bare Sn)", "r²SCAN+rVV10": -0.01, "HSE06-D3(BJ)": -0.15, "rev-vdW-DF2": 0.12, "RPBE": 0.79, "ωB97M-V on a cluster": -0.05}, {"member": "at the two atoms of one dimer (bare Ge and bare Sn)", "note": "Its own record lists a doubt.", "r²SCAN+rVV10": 0.11, "HSE06-D3(BJ)": 0.03, "rev-vdW-DF2": 0.31, "RPBE": 0.79, "ωB97M-V on a cluster": 0.15}], "agreement": {"margin": 0.03, "all methods but RPBE and ωB97M-V on a cluster": {"on_each_member's_sign": {"agree": 0, "disagree": 1, "too_close_to_tell": 1}, "on_each_pair's_order": {"agree": 1, "disagree": 0}}, "all methods": {"on_each_member's_sign": {"agree": 0, "disagree": 1, "too_close_to_tell": 1}, "on_each_pair's_order": {"agree": 0, "disagree": 0, "too_close_to_tell": 1}}, "HSE06-D3(BJ) against r²SCAN+rVV10": {"on_each_member's_sign": {"agree": 0, "disagree": 0, "too_close_to_tell": 2}, "on_each_pair's_order": {"agree": 1, "disagree": 0}, "mean_difference": -0.11, "mean_absolute_difference_as_percent_of_the_mean_size": 183.3, "mean_absolute_difference_in_changes_between_members_as_percent_of_their_mean_size": 50.0}, "rev-vdW-DF2 against r²SCAN+rVV10": {"on_each_member's_sign": {"agree": 1, "disagree": 0, "too_close_to_tell": 1}, "on_each_pair's_order": {"agree": 1, "disagree": 0}, "mean_difference": 0.165, "mean_absolute_difference_as_percent_of_the_mean_size": 275.0, "mean_absolute_difference_in_changes_between_members_as_percent_of_their_mean_size": 58.3}, "RPBE against r²SCAN+rVV10": {"on_each_member's_sign": {"agree": 1, "disagree": 0, "too_close_to_tell": 1}, "on_each_pair's_order": {"agree": 0, "disagree": 0, "too_close_to_tell": 1}, "mean_difference": 0.74, "mean_absolute_difference_as_percent_of_the_mean_size": 1233.3, "mean_absolute_difference_in_changes_between_members_as_percent_of_their_mean_size": 100.0}, "ωB97M-V on a cluster against r²SCAN+rVV10": {"on_each_member's_sign": {"agree": 1, "disagree": 0, "too_close_to_tell": 1}, "on_each_pair's_order": {"agree": 1, "disagree": 0}, "mean_difference": 0.0, "mean_absolute_difference_as_percent_of_the_mean_size": 66.7, "mean_absolute_difference_in_changes_between_members_as_percent_of_their_mean_size": 66.7}}}, {"quantity": "the adsorption energy, in eV", "methods_and_checks": ["Plane-wave PAW DFT on slabs in the DFT code, with no zero-point terms. A learned potential proposed the structures, r²SCAN+rVV10 converged them, and any other method is a single point on those. This sort of step missed our check against measurements. Against 3 measured activation energies of hydrides' and HCl's sticking on Si(001) and Ge(001), with zero-point terms added and the lowest of our mechanisms for each, r²SCAN+rVV10 was off by 0.33 eV on average (98% of their mean size), and too low in each. On the same structures the error was 0.26 eV (77%) in HSE06-D3(BJ), 0.21 eV (62%) in rev-vdW-DF2, 0.19 eV (57%) in RPBE. An apparent activation energy of sticking is only a rough measure of the saddle's energy from the gas. RPBE has no dispersion term, so can put a state that dispersion binds, as it does a large adsorbed molecule, far too high. The methods' agreement is therefore also counted without it. A value “on a cluster” is a hybrid's on the slab, corrected to the named method on a cluster that is cut from it, and so isn't independent of that hybrid's."], "members": [{"member": "at neighbouring atoms of two dimers in one row (bare Ge and bare Sn)", "r²SCAN+rVV10": -0.51, "HSE06-D3(BJ)": -0.67, "rev-vdW-DF2": -0.44, "RPBE": 0.38, "ωB97M-V on a cluster": -0.67}, {"member": "at the two atoms of one dimer (bare Ge and bare Sn)", "note": "Its own record lists a doubt.", "r²SCAN+rVV10": -0.44, "HSE06-D3(BJ)": -0.62, "rev-vdW-DF2": -0.39, "RPBE": 0.41, "ωB97M-V on a cluster": -0.6}], "agreement": {"margin": 0.03, "all methods but RPBE and ωB97M-V on a cluster": {"on_each_member's_sign": {"agree": 2, "disagree": 0}, "on_each_pair's_order": {"agree": 1, "disagree": 0}}, "all methods": {"on_each_member's_sign": {"agree": 0, "disagree": 2}, "on_each_pair's_order": {"agree": 0, "disagree": 0, "too_close_to_tell": 1}}, "HSE06-D3(BJ) against r²SCAN+rVV10": {"on_each_member's_sign": {"agree": 2, "disagree": 0}, "on_each_pair's_order": {"agree": 1, "disagree": 0}, "mean_difference": -0.17, "mean_absolute_difference_as_percent_of_the_mean_size": 35.8, "mean_absolute_difference_in_changes_between_members_as_percent_of_their_mean_size": 28.6}, "rev-vdW-DF2 against r²SCAN+rVV10": {"on_each_member's_sign": {"agree": 2, "disagree": 0}, "on_each_pair's_order": {"agree": 1, "disagree": 0}, "mean_difference": 0.06, "mean_absolute_difference_as_percent_of_the_mean_size": 12.6, "mean_absolute_difference_in_changes_between_members_as_percent_of_their_mean_size": 28.6}, "RPBE against r²SCAN+rVV10": {"on_each_member's_sign": {"agree": 0, "disagree": 2}, "on_each_pair's_order": {"agree": 0, "disagree": 0, "too_close_to_tell": 1}, "mean_difference": 0.87, "mean_absolute_difference_as_percent_of_the_mean_size": 183.2, "mean_absolute_difference_in_changes_between_members_as_percent_of_their_mean_size": 57.1}, "ωB97M-V on a cluster against r²SCAN+rVV10": {"on_each_member's_sign": {"agree": 2, "disagree": 0}, "on_each_pair's_order": {"agree": 1, "disagree": 0}, "mean_difference": -0.16, "mean_absolute_difference_as_percent_of_the_mean_size": 33.7, "mean_absolute_difference_in_changes_between_members_as_percent_of_their_mean_size": 0.0}}}, {"quantity": "the reaction energy, in eV", "methods_and_checks": ["Plane-wave PAW DFT on slabs in the DFT code, with no zero-point terms. A learned potential proposed the structures, r²SCAN+rVV10 converged them, and any other method is a single point on those. This sort of step missed our check against measurements. Against 3 measured activation energies of hydrides' and HCl's sticking on Si(001) and Ge(001), with zero-point terms added and the lowest of our mechanisms for each, r²SCAN+rVV10 was off by 0.33 eV on average (98% of their mean size), and too low in each. On the same structures the error was 0.26 eV (77%) in HSE06-D3(BJ), 0.21 eV (62%) in rev-vdW-DF2, 0.19 eV (57%) in RPBE. An apparent activation energy of sticking is only a rough measure of the saddle's energy from the gas. RPBE has no dispersion term, so can put a state that dispersion binds, as it does a large adsorbed molecule, far too high. The methods' agreement is therefore also counted without it. A value “on a cluster” is a hybrid's on the slab, corrected to the named method on a cluster that is cut from it, and so isn't independent of that hybrid's."], "members": [{"member": "at neighbouring atoms of two dimers in one row (bare Ge and bare Sn)", "r²SCAN+rVV10": -1.67, "HSE06-D3(BJ)": -1.87, "rev-vdW-DF2": -1.28, "RPBE": -0.65, "ωB97M-V on a cluster": -1.84}, {"member": "at the two atoms of one dimer (bare Ge and bare Sn)", "note": "Its own record lists a doubt. In RPBE another of its products lies lower.", "r²SCAN+rVV10": -1.49, "HSE06-D3(BJ)": -1.66, "rev-vdW-DF2": -1.12, "RPBE": -0.54}], "agreement": {"margin": 0.03, "all methods but RPBE and ωB97M-V on a cluster": {"on_each_member's_sign": {"agree": 2, "disagree": 0}, "on_each_pair's_order": {"agree": 1, "disagree": 0}}, "all methods": {"on_each_member's_sign": {"agree": 2, "disagree": 0}, "on_each_pair's_order": {"agree": 1, "disagree": 0}}, "HSE06-D3(BJ) against r²SCAN+rVV10": {"on_each_member's_sign": {"agree": 2, "disagree": 0}, "on_each_pair's_order": {"agree": 1, "disagree": 0}, "mean_difference": -0.185, "mean_absolute_difference_as_percent_of_the_mean_size": 11.7, "mean_absolute_difference_in_changes_between_members_as_percent_of_their_mean_size": 16.7}, "rev-vdW-DF2 against r²SCAN+rVV10": {"on_each_member's_sign": {"agree": 2, "disagree": 0}, "on_each_pair's_order": {"agree": 1, "disagree": 0}, "mean_difference": 0.38, "mean_absolute_difference_as_percent_of_the_mean_size": 24.1, "mean_absolute_difference_in_changes_between_members_as_percent_of_their_mean_size": 11.1}, "RPBE against r²SCAN+rVV10": {"on_each_member's_sign": {"agree": 2, "disagree": 0}, "on_each_pair's_order": {"agree": 1, "disagree": 0}, "mean_difference": 0.985, "mean_absolute_difference_as_percent_of_the_mean_size": 62.3, "mean_absolute_difference_in_changes_between_members_as_percent_of_their_mean_size": 38.9}}}]}